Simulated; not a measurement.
{"formula": "CaSn4Se5", "space_group": "Immm", "property": "spin–orbit splittings at the band edges", "method": {"name": "r²SCAN with spin–orbit coupling", "program": "dft", "known_error": "In our tests on 11 semiconductors with no atom heavier than tellurium, r²SCAN's split-off energies were typically 5% under the measured ones (in Carrier and Wei, arXiv:cond-mat/0403409), while its gaps are usually too narrow, and its spin splittings have had only one test against measurement (Sakano et al., arXiv:1205.3005)."}, "notes": ["The bands, and so the gap, were made self-consistent with spin–orbit coupling, with no atom moved.", "The crystal has an inversion, which with time reversal keeps every level twofold, so no band's spins are split.", "Coordinates of k are in the reciprocal axes of the conventional cell.", "The remaining notes are on the crystal's structure and ground state.", "The ground state's two gaps alone don't show whether spin–orbit coupling has inverted the bands."], "caution": "The crystal's structure or ground state is in some doubt; see the notes after the results.", "structure": {"cell": {"a": 4.233, "b": 5.978, "c": 21.229}, "sites": [["Ca", "2a", 0, 0, 0], ["Sn", "4i", 0, 0, 0.2007], ["Sn", "4i", 0, 0, 0.4007], ["Se", "2d", 0.5, 0, 0.5], ["Se", "4j", 0.5, 0, 0.0977], ["Se", "4j", 0.5, 0, 0.2997]], "relaxed_in": "r²SCAN+rVV10", "starting_structure": "a calculated one from the Alexandria database"}, "values": {"r²SCAN_gap_without_the_coupling_eV": 0.16, "r²SCAN_gap_with_the_coupling_eV": 0.12, "valence_top_at": "near k = (0, 0.48, 0)", "conduction_bottom_at": "zone-boundary point k = (0.5, 0.5, 0)", "valence_spin_splitting_meV": 0, "valence_spin_splitting_coefficient_α_eV_Å": 0, "conduction_spin_splitting_meV": 0, "conduction_spin_splitting_coefficient_α_eV_Å": 0}, "ground_state": {"method": "r²SCAN+rVV10", "program": "dft", "energy_above_hull_meV_per_atom": 51, "magnetic_order": "none"}, "notes_on_the_results": {"notes": ["Without the coupling, neither edge is a threefold level that lies clear of the other bands, so no split-off energy is given.", "The remaining notes are on the crystal's structure and ground state.", "In r²SCAN+rVV10, a gap as narrow as this crystal's is often half the real one, or less."]}, "run_times": {"this_property": ["r²SCAN single point, 2 runs (10 atoms): 6 s (40 k-points) and 25 s (200 k-points) on 4 vCPUs.", "r²SCAN single point with band energies (10 atoms, 96 k-points, bands at 110 k-points): 19 s on 16 vCPUs (Intel Xeon).", "r²SCAN single point with band energies, 3 runs (10 atoms, 96 k-points): from 19 s (bands at 11 k-points) to 26 s (bands at 39 k-points) on 4 vCPUs (Intel Xeon), summing to 69 s.", "r²SCAN+SOC single point with band energies (10 atoms, 64 k-points, with a search for the band edges): 4.5 min on 16 vCPUs (Intel Xeon).", "Together these used 83 vCPU-minutes."]}}